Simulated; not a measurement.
{"series": "The ions of M(CNMe), in the gas", "what_changes": "the central atom, M", "about": "These values are gathered from the members' own records, and the series may have further members that aren't given here. A pair of members is compared in the methods that have both. The methods disagree on it if two put it in opposite orders, each by more than any stated margin, and it's otherwise too close to tell if one is within that margin. Signs are counted likewise. A percentage is null where the mean size is within the margin. Agreement between methods doesn't show that they're right.", "quantities": [{"quantity": "the vertical ionisation energy, in eV", "methods_and_checks": ["Single points in PySCF, in a triple-zeta basis with diffuse functions (quadruple zeta for CCSD(T)), on ωB97X-D3(BJ) structures, with a shared spin–orbit shift and, unless the value is vertical, zero-point energy. A member may never have been made. The check that follows covers only the members that are marked as within it. On 24 measured vertical ionisation energies of transition metals' compounds (d⁰ and d¹⁰ halides and oxides, metallocenes and two carbonyls), ωB97M-V is off by a mean of 0.22 eV (2.3%), which passes the limit of 5% that was set beforehand, as do its trends."], "members": [{"member": "Mo(CNMe)", "note": "It's within the check. The septet of Mo(CNMe) lies too close to its quintet to be sure of its spin. In the reference determinant of B2GP-PLYP-D3(BJ), Mo(CNMe) is a mixture of spins (⟨S²⟩ is 6.52, against 6.00 for a pure quintet), which makes B2GP-PLYP-D3(BJ) less sure.", "ωB97M-V": 6.29, "PBE0-D3(BJ)": 6.49, "r²SCAN-D4": 6.54, "B2GP-PLYP-D3(BJ)": 6.3, "CCSD(T)": 6.41}, {"member": "Ru(CNMe)", "ωB97M-V": 6.33, "PBE0-D3(BJ)": 6.4, "r²SCAN-D4": 6.54, "B2GP-PLYP-D3(BJ)": 6.49, "CCSD(T)": 6.35}, {"member": "Rh(CNMe)", "ωB97M-V": 6.56, "PBE0-D3(BJ)": 6.55, "r²SCAN-D4": 6.65, "B2GP-PLYP-D3(BJ)": 6.74, "CCSD(T)": 6.66}, {"member": "Ir(CNMe)", "ωB97M-V": 7.25, "PBE0-D3(BJ)": 7.31, "r²SCAN-D4": 7.44, "B2GP-PLYP-D3(BJ)": 7.49, "CCSD(T)": 7.48}, {"member": "Ni(CNMe)", "note": "ωB97M-V is 0.55 eV from CCSD(T) for this value, so the main value is unsure. CCSD(T) is unsure, since its triples move it by 0.95 eV for this value. Its own record has more doubts.", "ωB97M-V": 5.97, "PBE0-D3(BJ)": 6.06, "r²SCAN-D4": 6.61, "B2GP-PLYP-D3(BJ)": 7.27, "CCSD(T)": 6.53}, {"member": "Cu(CNMe)", "ωB97M-V": 5.35, "PBE0-D3(BJ)": 5.53, "r²SCAN-D4": 5.86, "B2GP-PLYP-D3(BJ)": 5.45, "CCSD(T)": 5.41}, {"member": "Ag(CNMe)", "ωB97M-V": 5.47, "PBE0-D3(BJ)": 5.75, "r²SCAN-D4": 5.94, "B2GP-PLYP-D3(BJ)": 5.67, "CCSD(T)": 5.69}, {"member": "Au(CNMe)", "ωB97M-V": 6.24, "PBE0-D3(BJ)": 6.44, "r²SCAN-D4": 6.71, "B2GP-PLYP-D3(BJ)": 6.42, "CCSD(T)": 6.43}], "agreement": {"margin": 0.05, "all methods": {"on_each_member's_sign": {"agree": 8, "disagree": 0}, "on_each_pair's_order": {"agree": 20, "disagree": 7, "too_close_to_tell": 1}}, "PBE0-D3(BJ) against ωB97M-V": {"on_each_member's_sign": {"agree": 8, "disagree": 0}, "on_each_pair's_order": {"agree": 25, "disagree": 0, "too_close_to_tell": 3}, "mean_difference": 0.134, "mean_absolute_difference_as_percent_of_the_mean_size": 2.2, "mean_absolute_difference_in_changes_between_members_as_percent_of_their_mean_size": 16.1}, "r²SCAN-D4 against ωB97M-V": {"on_each_member's_sign": {"agree": 8, "disagree": 0}, "on_each_pair's_order": {"agree": 21, "disagree": 4, "too_close_to_tell": 3}, "mean_difference": 0.354, "mean_absolute_difference_as_percent_of_the_mean_size": 5.7, "mean_absolute_difference_in_changes_between_members_as_percent_of_their_mean_size": 32.4}, "B2GP-PLYP-D3(BJ) against ωB97M-V": {"on_each_member's_sign": {"agree": 8, "disagree": 0}, "on_each_pair's_order": {"agree": 22, "disagree": 4, "too_close_to_tell": 2}, "mean_difference": 0.296, "mean_absolute_difference_as_percent_of_the_mean_size": 4.8, "mean_absolute_difference_in_changes_between_members_as_percent_of_their_mean_size": 49.5}, "CCSD(T) against ωB97M-V": {"on_each_member's_sign": {"agree": 8, "disagree": 0}, "on_each_pair's_order": {"agree": 22, "disagree": 4, "too_close_to_tell": 2}, "mean_difference": 0.188, "mean_absolute_difference_as_percent_of_the_mean_size": 3.0, "mean_absolute_difference_in_changes_between_members_as_percent_of_their_mean_size": 25.5}}}, {"quantity": "the adiabatic ionisation energy, in eV", "methods_and_checks": ["Single points in PySCF, in a triple-zeta basis with diffuse functions (quadruple zeta for CCSD(T)), on ωB97X-D3(BJ) structures, with a shared spin–orbit shift and, unless the value is vertical, zero-point energy. A member may never have been made. Each ion has the lowest form that any start reached. Other isomers weren't searched for, and may lie lower. The check that follows covers only the members that are marked as within it. On 23 measured adiabatic ionisation energies of transition metals' compounds (small oxides, carbonyls, Cp compounds and three monofluorides), ωB97M-V is off by a mean of 0.22 eV (2.9%), which passes the limit of 5% that was set beforehand, as do its trends."], "members": [{"member": "Mo(CNMe)", "note": "The septet of Mo(CNMe) lies too close to its quintet to be sure of its spin. In the reference determinant of B2GP-PLYP-D3(BJ), Mo(CNMe) is a mixture of spins (⟨S²⟩ is 6.52, against 6.00 for a pure quintet), which makes B2GP-PLYP-D3(BJ) less sure.", "ωB97M-V": 5.11, "PBE0-D3(BJ)": 5.44, "r²SCAN-D4": 5.63, "B2GP-PLYP-D3(BJ)": 5.14, "CCSD(T)": 5.31}, {"member": "Ru(CNMe)", "ωB97M-V": 6.1, "PBE0-D3(BJ)": 6.3, "r²SCAN-D4": 6.52, "B2GP-PLYP-D3(BJ)": 6.37, "CCSD(T)": 6.24}, {"member": "Rh(CNMe)", "ωB97M-V": 6.42, "PBE0-D3(BJ)": 6.51, "r²SCAN-D4": 6.67, "B2GP-PLYP-D3(BJ)": 6.68, "CCSD(T)": 6.6}, {"member": "Ir(CNMe)", "ωB97M-V": 7.14, "PBE0-D3(BJ)": 7.3, "r²SCAN-D4": 7.47, "B2GP-PLYP-D3(BJ)": 7.47, "CCSD(T)": 7.42}, {"member": "Ni(CNMe)", "note": "ωB97M-V is 0.68 eV from CCSD(T) for this value, so the main value is unsure. CCSD(T) is unsure, since its triples move it by 1.08 eV for this value.", "ωB97M-V": 5.7, "PBE0-D3(BJ)": 5.89, "r²SCAN-D4": 6.6, "B2GP-PLYP-D3(BJ)": 7.09, "CCSD(T)": 6.38}, {"member": "Cu(CNMe)", "ωB97M-V": 5.34, "PBE0-D3(BJ)": 5.51, "r²SCAN-D4": 5.82, "B2GP-PLYP-D3(BJ)": 5.43, "CCSD(T)": 5.4}, {"member": "Ag(CNMe)", "ωB97M-V": 5.24, "PBE0-D3(BJ)": 5.48, "r²SCAN-D4": 5.65, "B2GP-PLYP-D3(BJ)": 5.4, "CCSD(T)": 5.42}, {"member": "Au(CNMe)", "ωB97M-V": 6.18, "PBE0-D3(BJ)": 6.33, "r²SCAN-D4": 6.56, "B2GP-PLYP-D3(BJ)": 6.32, "CCSD(T)": 6.34}], "agreement": {"margin": 0.05, "all methods": {"on_each_member's_sign": {"agree": 8, "disagree": 0}, "on_each_pair's_order": {"agree": 22, "disagree": 3, "too_close_to_tell": 3}}, "PBE0-D3(BJ) against ωB97M-V": {"on_each_member's_sign": {"agree": 8, "disagree": 0}, "on_each_pair's_order": {"agree": 25, "disagree": 0, "too_close_to_tell": 3}, "mean_difference": 0.191, "mean_absolute_difference_as_percent_of_the_mean_size": 3.2, "mean_absolute_difference_in_changes_between_members_as_percent_of_their_mean_size": 9.9}, "r²SCAN-D4 against ωB97M-V": {"on_each_member's_sign": {"agree": 8, "disagree": 0}, "on_each_pair's_order": {"agree": 24, "disagree": 1, "too_close_to_tell": 3}, "mean_difference": 0.461, "mean_absolute_difference_as_percent_of_the_mean_size": 7.8, "mean_absolute_difference_in_changes_between_members_as_percent_of_their_mean_size": 25.2}, "B2GP-PLYP-D3(BJ) against ωB97M-V": {"on_each_member's_sign": {"agree": 8, "disagree": 0}, "on_each_pair's_order": {"agree": 23, "disagree": 3, "too_close_to_tell": 2}, "mean_difference": 0.334, "mean_absolute_difference_as_percent_of_the_mean_size": 5.7, "mean_absolute_difference_in_changes_between_members_as_percent_of_their_mean_size": 48.7}, "CCSD(T) against ωB97M-V": {"on_each_member's_sign": {"agree": 8, "disagree": 0}, "on_each_pair's_order": {"agree": 25, "disagree": 1, "too_close_to_tell": 2}, "mean_difference": 0.235, "mean_absolute_difference_as_percent_of_the_mean_size": 4.0, "mean_absolute_difference_in_changes_between_members_as_percent_of_their_mean_size": 22.4}}}, {"quantity": "the adiabatic electron affinity, in eV", "methods_and_checks": ["Single points in PySCF, in a triple-zeta basis with diffuse functions (quadruple zeta for CCSD(T)), on ωB97X-D3(BJ) structures, with a shared spin–orbit shift and, unless the value is vertical, zero-point energy. A member may never have been made. Each ion has the lowest form that any start reached. Other isomers weren't searched for, and may lie lower. The check that follows covers only the members that are marked as within it. On 36 measured adiabatic electron affinities of transition metals' compounds (mostly oxides and carbonyls, with only two halides), ωB97M-V is off by a mean of 0.20 eV (9.8%), which passes the limit of 12% that was set beforehand, as do its trends."], "members": [{"member": "Mo(CNMe)", "note": "The septet of Mo(CNMe) lies too close to its quintet to be sure of its spin. In the reference determinant of B2GP-PLYP-D3(BJ), Mo(CNMe) is a mixture of spins (⟨S²⟩ is 6.52, against 6.00 for a pure quintet), which makes B2GP-PLYP-D3(BJ) less sure. Its own record has more doubts.", "ωB97M-V": 0.83, "PBE0-D3(BJ)": 0.64, "r²SCAN-D4": 0.64, "B2GP-PLYP-D3(BJ)": 0.72, "CCSD(T)": 0.97}, {"member": "Ru(CNMe)", "note": "ωB97M-V is 0.51 eV from CCSD(T) for this value, so the main value is unsure. In the reference determinant of CCSD(T), Ru(CNMe)⁻ is a mixture of spins (⟨S²⟩ is 1.13, against 0.75 for a pure doublet), which makes CCSD(T) and B2GP-PLYP-D3(BJ) less sure.", "ωB97M-V": 0.65, "PBE0-D3(BJ)": 0.77, "r²SCAN-D4": 1.01, "B2GP-PLYP-D3(BJ)": 0.7, "CCSD(T)": 1.16}, {"member": "Rh(CNMe)", "note": "ωB97M-V is 0.68 eV from CCSD(T) for this value, so the main value is unsure.", "ωB97M-V": 0.39, "PBE0-D3(BJ)": 0.72, "r²SCAN-D4": 1.02, "B2GP-PLYP-D3(BJ)": 1.18, "CCSD(T)": 1.07}, {"member": "Ir(CNMe)", "note": "ωB97M-V is 0.59 eV from CCSD(T) for this value, so the main value is unsure. The spin–orbit shift, which is only rough for a transition metal's ions, is 0.33 eV for this value.", "ωB97M-V": 0.53, "PBE0-D3(BJ)": 0.81, "r²SCAN-D4": 0.97, "B2GP-PLYP-D3(BJ)": 1.16, "CCSD(T)": 1.12}, {"member": "Ni(CNMe)", "note": "The double hybrid lies 1.33 eV outside the other functionals' range for this value. Either side may be wrong, as where one determinant describes a species badly. In ωB97M-V, Ni(CNMe)⁻ is a mixture of spins (⟨S²⟩ is 1.28, against 0.75 for a pure doublet), and no energy is corrected for that.", "ωB97M-V": 0.04, "PBE0-D3(BJ)": 0.28, "r²SCAN-D4": 0.43, "B2GP-PLYP-D3(BJ)": -1.29, "CCSD(T)": -0.07}, {"member": "Cu(CNMe)", "note": "Cu(CNMe)⁻ has 1 stretched or broken Cu–C bond (6.15 Å). Without the long bond, its pieces are Cu (Hirshfeld charge -0.84) and C2H3N (Hirshfeld charge -0.16). So this value isn't comparable with an intact ion's.", "ωB97M-V": 0.89, "PBE0-D3(BJ)": 0.81, "r²SCAN-D4": 0.59, "B2GP-PLYP-D3(BJ)": 0.75, "CCSD(T)": 0.91}, {"member": "Ag(CNMe)", "note": "Ag(CNMe)⁻ has 1 stretched or broken Ag–C bond (6.17 Å). Without the long bond, its pieces are Ag (Hirshfeld charge -0.84) and C2H3N (Hirshfeld charge -0.16). So this value isn't comparable with an intact ion's.", "ωB97M-V": 1.29, "PBE0-D3(BJ)": 1.26, "r²SCAN-D4": 1.22, "B2GP-PLYP-D3(BJ)": 1.33, "CCSD(T)": 1.48}, {"member": "Au(CNMe)", "note": "Au(CNMe)⁻ has 1 stretched or broken Au–C bond (6.01 Å). Without the long bond, its pieces are Au (Hirshfeld charge -0.84) and C2H3N (Hirshfeld charge -0.16). So this value isn't comparable with an intact ion's.", "ωB97M-V": 1.57, "PBE0-D3(BJ)": 1.56, "r²SCAN-D4": 1.5, "B2GP-PLYP-D3(BJ)": 1.72, "CCSD(T)": 1.88}], "agreement": {"margin": 0.05, "all methods": {"on_each_member's_sign": {"agree": 7, "disagree": 1}, "on_each_pair's_order": {"agree": 18, "disagree": 9, "too_close_to_tell": 1}}, "PBE0-D3(BJ) against ωB97M-V": {"on_each_member's_sign": {"agree": 7, "disagree": 0, "too_close_to_tell": 1}, "on_each_pair's_order": {"agree": 21, "disagree": 3, "too_close_to_tell": 4}, "mean_difference": 0.0825, "mean_absolute_difference_as_percent_of_the_mean_size": 20.7, "mean_absolute_difference_in_changes_between_members_as_percent_of_their_mean_size": 38.7}, "r²SCAN-D4 against ωB97M-V": {"on_each_member's_sign": {"agree": 7, "disagree": 0, "too_close_to_tell": 1}, "on_each_pair's_order": {"agree": 18, "disagree": 6, "too_close_to_tell": 4}, "mean_difference": 0.149, "mean_absolute_difference_as_percent_of_the_mean_size": 39.6, "mean_absolute_difference_in_changes_between_members_as_percent_of_their_mean_size": 69.6}, "B2GP-PLYP-D3(BJ) against ωB97M-V": {"on_each_member's_sign": {"agree": 7, "disagree": 0, "too_close_to_tell": 1}, "on_each_pair's_order": {"agree": 18, "disagree": 6, "too_close_to_tell": 4}, "mean_difference": 0.01, "mean_absolute_difference_as_percent_of_the_mean_size": 52.3, "mean_absolute_difference_in_changes_between_members_as_percent_of_their_mean_size": 118.3}, "CCSD(T) against ωB97M-V": {"on_each_member's_sign": {"agree": 7, "disagree": 0, "too_close_to_tell": 1}, "on_each_pair's_order": {"agree": 19, "disagree": 7, "too_close_to_tell": 2}, "mean_difference": 0.291, "mean_absolute_difference_as_percent_of_the_mean_size": 41.2, "mean_absolute_difference_in_changes_between_members_as_percent_of_their_mean_size": 58.3}}}, {"quantity": "the peak of the total cross section for ionisation by electrons, in Å²", "methods_and_checks": ["The binary-encounter-Bethe (BEB) model, on PySCF's Hartree–Fock orbitals with its threshold moved to DFT's ionisation energy, or on G₀W₀'s levels from ωB97X-D3(BJ). Both have core potentials beyond Ne. On 1 measured peak cross section of a transition metal's compound, BEB on Hartree–Fock's levels is off by 0.30 Å² (2.0%), but that is too few to judge."], "members": [{"member": "Mo(CNMe)", "note": "The septet of Mo(CNMe) lies too close to its quintet to be sure of its spin. In the reference determinant of B2GP-PLYP-D3(BJ), Mo(CNMe) is a mixture of spins (⟨S²⟩ is 6.52, against 6.00 for a pure quintet), which makes B2GP-PLYP-D3(BJ) less sure.", "BEB on Hartree–Fock's levels": 12.8, "BEB on G₀W₀'s levels": 15.3}, {"member": "Ru(CNMe)", "BEB on Hartree–Fock's levels": 14.5, "BEB on G₀W₀'s levels": 17.2}, {"member": "Rh(CNMe)", "BEB on Hartree–Fock's levels": 11.8, "BEB on G₀W₀'s levels": 15.9}, {"member": "Ir(CNMe)", "BEB on Hartree–Fock's levels": 13.1, "BEB on G₀W₀'s levels": 16.1}, {"member": "Ni(CNMe)", "BEB on Hartree–Fock's levels": 9.04, "BEB on G₀W₀'s levels": 13.5}, {"member": "Cu(CNMe)", "BEB on Hartree–Fock's levels": 9.52, "BEB on G₀W₀'s levels": 11.7}, {"member": "Ag(CNMe)", "BEB on Hartree–Fock's levels": 11.5, "BEB on G₀W₀'s levels": 13.5}, {"member": "Au(CNMe)", "BEB on Hartree–Fock's levels": 12.4, "BEB on G₀W₀'s levels": 14.4}], "agreement": {"BEB on G₀W₀'s levels against BEB on Hartree–Fock's levels": {"on_each_member's_sign": {"agree": 8, "disagree": 0}, "on_each_pair's_order": {"agree": 24, "disagree": 3, "too_close_to_tell": 1}, "mean_difference": 2.87, "mean_absolute_difference_as_percent_of_the_mean_size": 24.2, "mean_absolute_difference_in_changes_between_members_as_percent_of_their_mean_size": 50.1}}}, {"quantity": "the mean static electronic polarisability, in Å³", "methods_and_checks": ["ωB97M-V without its VV10 term, in PySCF, with all electrons in x2c-TZVPPall and diffuse functions. The polarisability is the electronic part alone, from the dipole in small static fields. The check that follows covers only the members that are marked as within it. On 16 measured polarisabilities (of hydrides, halides, three metallocenes and OsO4), ωB97M-V is off by a mean of 0.31 Å³ (3.6%), which passes the limit of 6% that was set beforehand, as do its trends."], "members": [{"member": "Mo(CNMe)", "note": "The septet of Mo(CNMe) lies too close to its quintet to be sure of its spin. In the reference determinant of B2GP-PLYP-D3(BJ), Mo(CNMe) is a mixture of spins (⟨S²⟩ is 6.52, against 6.00 for a pure quintet), which makes B2GP-PLYP-D3(BJ) less sure.", "ωB97M-V": 16.6}, {"member": "Ru(CNMe)", "ωB97M-V": 12.7}, {"member": "Rh(CNMe)", "ωB97M-V": 11.9}, {"member": "Ir(CNMe)", "ωB97M-V": 12.7}, {"member": "Ni(CNMe)", "ωB97M-V": 11.7}, {"member": "Cu(CNMe)", "ωB97M-V": 14.0}, {"member": "Ag(CNMe)", "ωB97M-V": 16.4}, {"member": "Au(CNMe)", "ωB97M-V": 11.8}]}]}